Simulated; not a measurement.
{"material": "amorphous Hf₂₁Te₇₉ oxide", "family": "optical oxide films and glasses", "design": {"base": "Te", "second": "Hf", "second_percent": 21, "third": null, "third_percent": 0, "fourth": null, "fourth_percent": 0}, "nominal_atomic_percent": {"Hf": 7.0, "O": 66.67, "Te": 26.33}, "method": "One cell of this glass, which learned potentials quenched from the melt and DFT then relaxed. One cell's values scatter about the glass's. Springs kept the hot anions from pairing. So fast a quench leaves more disorder than a real glass has, and the composition may really crystallise or unmix. VASP then calculated the cells in r²SCAN+rVV10 at one k-point, without spin. A cell counts as relaxed if no force is over 0.15 eV/Å. A learned potential proposes how the ions follow a strain or a field, and directions in which it slides are pinned. That can leave one cell's modulus a fifth too high. The moduli are Voigt's averages, an upper bound. Neighbours are counted within 1.32 times the cation's usual distance to its three nearest anions, and their means are over the cations. The mean bond length averages each kind of bond's median. The formation energy is from the elements' crystals and molecules, whose runs had their own cutoff and k-meshes, with no correction. The electrons' responses are plain r²SCAN's. The spectrum is of independent electrons on a finer mesh, with the empty bands raised by HSE06's shift. Tauc's line is fitted where α is 30,000 to 200,000 per cm, and no gap is given where it ends well below the cells' lowest transitions. The index is at 633 nm, from ε∞ in a finite field, with that spectrum's dispersion.", "check_against_measurements": {"summary": "Against measurements on dense films and bulk glasses of oxides and oxynitrides, this method's mean error, and its root-mean-square error in a change, were: density 1% low and 5% (45 cases); Young's modulus 18% low and 21% (29 cases); index 1% high and 3% (34 cases); dielectric constant κ 3% low and 37% (76 cases); Tauc gap 13% low and 23% (31 cases, and 1 with no value). Over amorphous materials of all sorts, they were 1% high and 2% for 50 bond lengths, and 1% high and 13% for 53 coordination numbers. No formation energy or thermal conductivity was compared.", "properties": {"density": {"bar": "met", "least_change_taken_as_resolved": "12%"}, "Young's modulus": {"bar": "missed, with an error in a change of 21% (23% among films), against a bar of 11% and 64% for predicting no change", "least_change_taken_as_resolved": "26%"}, "refractive index": {"bar": "missed, with an error in a change of 4.1% among films, against a bar of 3.5% and 19% for predicting no change", "least_change_taken_as_resolved": "7%"}, "dielectric constant κ": {"bar": "missed, with an error in a change of 37% (45% among films), against a bar of 15% and 90% for predicting no change", "least_change_taken_as_resolved": "57%"}, "Tauc gap": {"bar": "missed, with an error in a change of 23%, against a bar of 9% and 39% for predicting no change", "least_change_taken_as_resolved": "26%"}, "mean bond length": {"bar": "missed, with an error in a change of 2.7% among films, against a bar of 2% and 22% for predicting no change", "least_change_taken_as_resolved": "4%"}, "mean coordination number": {"bar": "missed, with an error in a change of 13% (15% among films), against a bar of 10% and 69% for predicting no change", "least_change_taken_as_resolved": "17%"}}}, "atoms_in_the_cell": {"Hf": 7, "O": 66, "Te": 26}, "density_g_per_cm3": 6.207, "youngs_modulus_gpa": 60.462, "mean_coordination": 4.485, "mean_bond_length_angstrom": 1.996, "formation_energy_ev_per_atom": -1.655, "static_dielectric_constant": 19.153, "refractive_index": 2.151, "tauc_gap_ev": 3.661, "bulk_modulus_gpa": 43.131, "shear_modulus_gpa": 23.872, "electronic_dielectric_constant": 4.385, "hse06_gap_between_levels_at_gamma_ev": 3.516, "failures": [], "structure_from_the_learned_potential": {"cubic_cell_side_angstrom": 11.323, "positions_angstrom": {"Hf": [[3.922, 7.257, 4.52], [2.783, 10.511, 5.669], [9.933, 2.558, 9.989], [3.417, 11.181, 10.827], [4.742, 1.973, 6.486], [4.299, 3.486, 9.448], [1.773, 1.405, 8.444]], "O": [[6.626, 3.364, 2.652], [4.38, 6.443, 6.426], [3.38, 9.163, 10.648], [7.563, 5.919, 10.226], [9.837, 5.222, 4.081], [2.339, 2.38, 3.285], [11.125, 0.183, 2.469], [2.936, 0.958, 6.852], [2.495, 4.721, 1.96], [5.145, 1.926, 4.461], [9.753, 4.205, 8.875], [0.382, 6.225, 2.592], [0.891, 8.552, 1.688], [5.324, 5.757, 3.734], [7.311, 6.328, 5.563], [0.738, 7.799, 10.367], [7.67, 7.536, 1.105], [7.552, 7.753, 3.371], [5.177, 0.923, 11.176], [3.511, 11.026, 3.83], [5.582, 8.468, 4.96], [6.903, 1.759, 6.456], [10.023, 0.477, 9.876], [5.17, 10.654, 9.181], [7.863, 10.306, 8.692], [0.987, 10.102, 6.756], [2.64, 8.621, 5.0], [3.448, 3.424, 5.564], [1.867, 11.011, 9.425], [0.974, 5.139, 8.422], [0.664, 2.668, 9.779], [8.313, 3.12, 11.092], [2.665, 5.524, 4.464], [0.28, 4.614, 0.338], [2.806, 3.248, 7.953], [0.219, 7.461, 7.276], [9.716, 7.882, 4.985], [9.244, 5.264, 1.438], [0.103, 1.531, 7.236], [4.394, 10.411, 1.408], [2.867, 4.403, 10.608], [5.817, 3.746, 10.686], [9.389, 2.75, 5.831], [6.685, 0.522, 2.307], [3.569, 9.395, 7.354], [0.72, 3.881, 5.892], [5.373, 1.819, 8.597], [5.443, 7.374, 0.026], [5.04, 11.182, 6.215], [9.75, 8.749, 0.334], [4.471, 5.561, 9.028], [9.834, 5.661, 6.775], [5.317, 7.948, 8.848], [1.161, 0.165, 4.712], [5.389, 3.923, 7.427], [2.334, 0.445, 1.114], [6.852, 9.925, 0.115], [10.636, 2.088, 0.618], [3.102, 1.835, 10.033], [8.644, 1.888, 8.433], [7.072, 3.825, 5.062], [3.291, 7.367, 2.564], [9.201, 2.214, 2.912], [10.641, 9.44, 8.879], [9.911, 0.201, 5.074], [9.065, 9.805, 2.794]], "Te": [[3.508, 4.012, 3.571], [8.026, 3.149, 7.102], [1.643, 3.235, 0.094], [11.116, 1.983, 5.43], [7.118, 5.203, 3.725], [6.162, 10.062, 1.912], [3.587, 0.977, 2.493], [6.418, 0.703, 9.81], [10.617, 5.913, 8.584], [10.718, 4.517, 2.267], [10.827, 6.382, 5.279], [7.243, 4.569, 0.304], [11.046, 10.383, 4.072], [1.949, 6.647, 1.492], [5.39, 9.729, 7.424], [7.207, 7.925, 10.624], [2.241, 4.645, 6.708], [7.504, 8.19, 5.195], [9.539, 0.925, 1.617], [0.254, 9.291, 0.046], [9.544, 10.99, 8.225], [1.107, 8.9, 8.194], [5.698, 5.831, 7.58], [7.005, 1.974, 3.951], [9.247, 8.016, 2.184], [3.924, 7.449, 10.116]]}}, "structure_relaxed_by_dft": {"cubic_cell_side_angstrom": 11.458, "positions_angstrom": {"Hf": [[3.96, 7.302, 4.585], [2.813, 10.635, 5.728], [10.055, 2.59, 10.079], [3.462, 11.357, 10.976], [4.798, 1.985, 6.557], [4.317, 3.546, 9.561], [1.831, 1.405, 8.56]], "O": [[6.65, 3.398, 2.7], [4.38, 6.502, 6.491], [3.517, 9.333, 10.772], [7.654, 6.027, 10.381], [9.987, 5.277, 4.131], [2.387, 2.411, 3.318], [11.197, 0.274, 2.543], [2.989, 0.953, 6.951], [2.497, 4.754, 2.031], [5.228, 1.956, 4.545], [9.974, 4.231, 8.938], [0.381, 6.264, 2.602], [0.931, 8.59, 1.676], [5.378, 5.817, 3.786], [7.38, 6.34, 5.588], [0.77, 7.913, 10.463], [7.779, 7.596, 1.143], [7.642, 7.87, 3.43], [5.277, 0.925, 11.254], [3.561, 11.227, 3.902], [5.646, 8.489, 5.026], [6.975, 1.836, 6.564], [10.151, 0.516, 9.939], [5.264, 10.814, 9.231], [8.007, 10.423, 8.85], [1.033, 10.203, 6.822], [2.754, 8.748, 5.053], [3.455, 3.405, 5.637], [1.927, 11.168, 9.585], [1.019, 5.213, 8.477], [0.684, 2.668, 9.92], [8.423, 3.235, 11.123], [2.689, 5.536, 4.546], [0.292, 4.633, 0.352], [2.821, 3.267, 8.065], [0.233, 7.58, 7.369], [9.807, 7.926, 5.042], [9.364, 5.311, 1.47], [0.143, 1.528, 7.337], [4.471, 10.622, 1.446], [2.884, 4.388, 10.763], [5.913, 3.845, 10.706], [9.514, 2.761, 5.953], [6.78, 0.515, 2.331], [3.62, 9.564, 7.425], [0.739, 3.863, 6.007], [5.394, 1.871, 8.68], [5.536, 7.484, 0.001], [5.135, 11.329, 6.309], [9.892, 8.744, 0.352], [4.408, 5.631, 9.094], [10.008, 5.729, 6.84], [5.292, 8.049, 8.928], [1.182, 0.126, 4.752], [5.386, 3.993, 7.504], [2.411, 0.503, 1.154], [6.908, 9.974, 0.19], [10.697, 2.11, 0.594], [3.178, 1.842, 10.131], [8.735, 1.959, 8.524], [7.192, 3.849, 5.079], [3.258, 7.392, 2.647], [9.261, 2.277, 2.907], [10.806, 9.605, 8.966], [10.057, 0.197, 5.166], [9.155, 9.911, 2.745]], "Te": [[3.507, 4.042, 3.62], [8.126, 3.187, 7.189], [1.619, 3.26, 0.103], [11.238, 2.02, 5.557], [7.155, 5.245, 3.754], [6.218, 10.213, 1.979], [3.652, 1.016, 2.544], [6.459, 0.762, 9.845], [10.793, 5.944, 8.645], [10.822, 4.579, 2.305], [10.939, 6.46, 5.317], [7.328, 4.638, 0.232], [11.174, 10.571, 4.11], [1.958, 6.674, 1.533], [5.436, 9.856, 7.507], [7.307, 8.063, 10.836], [2.279, 4.629, 6.775], [7.549, 8.203, 5.26], [9.624, 0.98, 1.643], [0.246, 9.335, 0.066], [9.659, 11.104, 8.334], [1.105, 9.007, 8.267], [5.656, 5.894, 7.682], [7.068, 2.04, 3.992], [9.333, 8.115, 2.229], [3.996, 7.605, 10.269]]}}, "run_times": ["melt and quench on the learned potential PET-MAD-S 1.6 (with VASP's single points, to correct its pressure), 6 runs (99 to 102 atoms): 8,378 to 9,944 s each on 4 vCPUs (AMD EPYC).", "r²SCAN+rVV10 relaxation in VASP, 6 runs (99 to 102 atoms): 487 to 2,987 s each on 16 vCPUs (AMD EPYC, Intel Xeon).", "r²SCAN response to a field in VASP, 4 runs (99 to 102 atoms): 2,022 to 2,639 s each on 16 vCPUs (AMD EPYC).", "r²SCAN+rVV10 force constants in VASP, 4 runs (99 to 102 atoms): 553 to 1,057 s each on 16 vCPUs (AMD EPYC, Intel Xeon).", "r²SCAN+rVV10 elastic constants in VASP, 6 runs (99 to 102 atoms): 787 to 1,139 s each on 16 vCPUs (AMD EPYC, Intel Xeon).", "HSE06 levels in VASP, 4 runs (99 to 102 atoms): 146 to 288 s each on 16 vCPUs (AMD EPYC, Intel Xeon).", "r²SCAN optical spectrum in VASP, 4 runs (99 to 102 atoms): 608 to 1,183 s each on 16 vCPUs (AMD EPYC, Intel Xeon)."]}